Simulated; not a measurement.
{"formula": "Ba4GaTaO8", "space_group": "Cmmm", "property": "elastic stiffness", "method": {"name": "r²SCAN, from the stresses under strains of about 1% with the atoms relaxed, at 0 K", "program": "dft", "known_error": "In our tests of r²SCAN on semiconductors and insulators without moments, the bulk modulus was typically 6% from the measured one (167 crystals), and the shear modulus 4%, mostly too high (57)."}, "notes": ["The constants are the independent ones, in Voigt's notation, with x along a and y in the plane of a and b.", "The first three moduli are a polycrystal's, as Hill's means of Reuss's and Voigt's bounds, and they give the sound speeds and the Debye temperature. The hydrostatic bulk modulus is a single crystal's, in the limit of zero pressure. The minimum conductivity is Cahill's estimate of what vibrations alone would carry in the same solid fully disordered, at high temperature, and isn't the crystal's.", "An elastically stable crystal can still have unstable vibrations.", "The values leave out spin–orbit coupling.", "The remaining notes are on the crystal's structure and ground state.", "In a wide-gap oxide of Ti, V, Nb, Ta, Mo or W, the gap in r²SCAN is typically 0 to 15% below the measured edge of absorption, by our tests."], "values": {"bulk_modulus_GPa": 107, "shear_modulus_GPa": 50.0, "young_modulus_GPa": 130, "poisson_ratio": 0.3, "elastically_stable": true, "elastic_constants_GPa": {"C11": 192, "C12": 79.7, "C13": 38.6, "C22": 188, "C23": 76.8, "C33": 193, "C44": 43.1, "C55": 45.1, "C66": 42.2}, "density_g_per_cm3": 7.02, "hydrostatic_bulk_modulus_GPa": 106, "bulk_modulus_bounds_GPa": [106, 107], "shear_modulus_bounds_GPa": [48.7, 51.3], "universal_anisotropy_index": 0.27, "bulk_over_shear_modulus": 2.13, "young_moduli_along_x_y_z_GPa": [158, 135, 162], "linear_compressibilities_along_x_y_z_per_TPa": [3.52, 2.39, 3.52], "longitudinal_sound_speed_km_per_s": 4.97, "transverse_sound_speed_km_per_s": 2.67, "mean_sound_speed_km_per_s": 2.98, "debye_temperature_K": 354, "minimum_lattice_thermal_conductivity_W_per_m_K": 0.92}, "structure": {"cell": {"a": 5.76, "b": 13.257, "c": 5.75}, "sites": [["Ba", "4i", 0, 0.3527, 0], ["Ba", "4j", 0, 0.144, 0.5], ["Ga", "2a", 0, 0, 0], ["Ta", "2c", 0.5, 0, 0.5], ["O", "4i", 0, 0.1483, 0], ["O", "4j", 0, 0.348, 0.5], ["O", "8o", 0.2559, 0, 0.2557]], "relaxed_in": "r²SCAN", "starting_structure": "a calculated one, made by putting other elements into a structure from the Materials Project or the Crystallography Open Database and relaxing it with the learned potential PET-OMat"}, "ground_state": {"method": "r²SCAN", "program": "dft", "energy_above_hull_meV_per_atom": 0, "magnetic_order": "none"}, "run_times": {"this_property": ["r²SCAN relaxation in a fixed cell for the elastic constants, 7 runs (14 atoms, 96 k-points): from 7 s (1 step) to 66 s (4 steps) on 4 vCPUs, summing to 4.4 min."]}}